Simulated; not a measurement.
{"material": "amorphous Ta₈₉Y₁₁ oxide", "nominal_atomic_percent": {"O": 70.5, "Ta": 26.25, "Y": 3.24}, "how_its_cells_were_made": "The learned potential PET-MAD-S 1.6 cooled 6 melts of about 102 atoms (starting temperature 4100 to 4500 K) at 91 to 99 K/ps, with its pressure corrected to DFT's, to 45% of their starting temperature, and then to 300 K in a few ps. VASP, in r²SCAN+rVV10 without spin, then relaxed each glass's atoms and volume at 0 K. Springs kept the hot anions from pairing. So fast a quench leaves more disorder than a real glass has, and the composition may really crystallise or unmix.", "cell": "Number 1 of 6. One cell's values scatter about the glass's.", "atoms_in_the_cell": {"O": 72, "Ta": 27, "Y": 3}, "structure": {"method": "A learned potential's quench, last relaxed in r²SCAN+rVV10 by our DFT code.", "cubic_cell_side_angstrom": 11.223, "positions_angstrom": {"O": [[6.26, 9.88, 1.51], [10.26, 10.01, 8.54], [3.96, 6.34, 6.45], [5.54, 8.12, 4.98], [0.39, 7.78, 3.26], [8.0, 9.74, 6.29], [7.62, 1.31, 5.04], [10.81, 5.88, 9.61], [6.64, 4.27, 6.31], [9.35, 2.19, 1.85], [2.42, 5.99, 9.97], [6.42, 7.36, 1.06], [0.45, 8.68, 6.83], [3.82, 0.35, 1.2], [0.52, 0.87, 9.03], [2.86, 1.46, 7.72], [11.18, 10.49, 2.96], [9.95, 2.45, 6.61], [3.98, 8.88, 0.0], [1.88, 1.07, 11.12], [8.75, 3.74, 4.56], [9.92, 1.42, 4.08], [6.5, 8.42, 10.06], [2.7, 8.38, 4.92], [8.23, 0.65, 7.8], [10.82, 0.56, 0.68], [4.8, 6.91, 9.43], [9.07, 7.59, 7.95], [5.93, 10.87, 9.44], [6.02, 4.33, 10.1], [7.0, 2.11, 11.0], [2.11, 11.06, 5.8], [6.87, 1.14, 2.42], [4.64, 2.76, 1.76], [5.29, 5.54, 4.24], [3.97, 7.11, 2.6], [5.33, 5.32, 0.78], [9.84, 8.31, 5.09], [10.41, 10.78, 5.99], [1.75, 5.64, 7.43], [7.02, 5.77, 8.51], [10.63, 5.45, 4.29], [9.69, 5.19, 7.06], [1.5, 1.81, 2.42], [1.04, 10.01, 10.21], [6.25, 10.54, 4.15], [10.24, 9.3, 0.21], [2.63, 5.52, 4.48], [3.58, 2.58, 10.46], [3.01, 8.4, 8.36], [6.34, 2.32, 8.4], [4.11, 4.45, 7.96], [8.27, 6.65, 10.53], [9.42, 7.75, 2.04], [6.79, 3.62, 3.06], [8.79, 4.06, 9.52], [2.07, 4.05, 0.85], [1.24, 3.65, 9.38], [8.0, 6.38, 4.2], [4.2, 9.64, 2.88], [3.62, 2.96, 5.69], [0.61, 6.69, 0.68], [10.73, 3.91, 0.25], [3.44, 10.58, 9.49], [1.77, 9.33, 1.37], [8.39, 10.64, 10.37], [5.02, 11.22, 6.37], [4.12, 0.93, 3.98], [9.34, 1.55, 10.02], [7.9, 4.27, 0.9], [5.48, 8.95, 7.51], [0.96, 3.76, 5.8]], "Ta": [[11.02, 1.04, 2.48], [0.99, 5.1, 10.8], [2.07, 2.02, 9.32], [9.79, 9.0, 7.0], [9.77, 7.03, 3.78], [6.08, 3.64, 0.8], [6.17, 9.68, 5.8], [9.1, 0.88, 6.16], [9.11, 3.13, 11.14], [2.61, 10.43, 0.02], [10.37, 11.0, 10.23], [5.24, 0.06, 2.68], [9.11, 5.87, 8.89], [2.92, 2.38, 1.06], [10.33, 4.14, 5.73], [8.12, 2.17, 3.39], [6.33, 6.34, 10.5], [3.9, 7.08, 4.55], [3.57, 1.02, 5.82], [3.18, 6.53, 8.29], [4.88, 8.41, 1.61], [7.3, 0.89, 9.48], [0.16, 8.31, 1.43], [2.7, 4.6, 6.06], [4.92, 9.15, 9.23], [5.96, 4.12, 8.12], [6.91, 4.87, 4.53]], "Y": [[0.85, 9.46, 4.74], [8.02, 8.84, 0.44], [1.55, 10.22, 8.03]]}}, "density": {"method": "The volume that VASP's r²SCAN+rVV10 gave after the learned potential's quench.", "known_error": "It was 4% from the measured density (root mean square) in 45 oxide glasses and dense films.", "g_per_cm3": 7.4}, "thermal_conductivity": {"method": "Calculated by the harmonic theory of Allen and Feldman, in r²SCAN+rVV10 without spin, by our plane-wave PAW DFT code. That relaxed the cell's atoms again at its volume, to 0.003 eV/Å, and found its force constants by perturbation theory, at 500 eV and Γ. They were interpolated to 4×4×4 wavevectors, with the long-ranged forces of the Born charges. A mode's diffusivity sums its couplings to the others by the heat flux, and we gave that sum's delta function a Gaussian's standard deviation of 1.1 meV, which is four spacings of the lower half of the modes. The modes have Bose–Einstein statistics, and the structure is frozen at every temperature. Anharmonicity, the long free paths of sound waves, any electrons' heat and a film's interfaces are left out.", "known_error": "It usually reads low, and it failed its check on films. For about 55 bulk oxide glasses at room temperature, it gave a median 0.8 of the measured value, and 0.65 to 1.1 for eight in ten. About a quarter of those were measured as diffusivities, which we multiplied by our own heat capacities. For 19 oxide and nitride films the median was 0.8 too, but that range was 0.5 to 1.6, and it predicted the changes between one laboratory's films no better than assuming none. In–Zn and In–Ga–Zn oxides read 0.45 to 0.75, and no oxide of Hf or Zr could be checked. Other temperatures are nearly unchecked, and the cold values can be much lower still, as Si₃N₄'s was at 100 K.", "at_300_k_w_per_m_k": 0.695, "along_x_y_and_z_at_300_k_w_per_m_k": [0.66, 0.718, 0.708], "by_temperature_w_per_m_k": {"100 K": 0.368, "150 K": 0.494, "200 K": 0.582, "250 K": 0.647, "300 K": 0.695, "400 K": 0.758, "500 K": 0.795, "600 K": 0.819}}, "dielectric_response": {"method": "Perturbation theory in r²SCAN+rVV10 by our DFT code, on a shifted 2×2×2 mesh, with the ions' part from the harmonic modes at Γ. One soft mode can dominate that part in a cell.", "known_error": "These weren't themselves checked against measurements. In 356 oxide cells both constants were a median 2% above those of a method in VASP, whose static constant erred by about 25% against measured oxides. That one was 1.6 to 1.8 times too high for five of nine films with much La or Zr, and only 0.4 to 0.6 of the four highest measured constants, those of Nb₂O₅, SrTa₂O₆, LaLuO₃ and a bismuth borate.", "electronic_dielectric_constant": 4.28, "static_dielectric_constant": 19.1, "mean_born_charges_e": {"O": -2.48, "Ta": 6.16, "Y": 4.16}}, "run_times": ["r²SCAN+rVV10 relaxation, perturbation theory with a field and Allen–Feldman sums in our DFT code (102 atoms): 710 s on 16 vCPUs (AMD EPYC)."]}